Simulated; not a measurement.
{"formula": "Y2NiAl4Ge2", "space_group": "I4/mmm", "property": "relaxed structure and formation energy", "method": {"name": "r²SCAN", "program": "dft", "known_error": "On alloys and other crystals with few anions or none in our tests, it missed measured formation enthalpies by 0.05 eV per atom and volumes by 1.5% on average. Its competing phases and elements may have used any of our builds. Put on one zero, their energies agreed within 0.13 meV per atom in nine of ten, but about one magnetic run in fifty ended in another state."}, "notes": ["A learned potential took the relaxation's first steps, and DFT finished it. No distortion of lower symmetry was looked for, except any that an order of spins or orbitals brings, so the crystal may be unstable against one.", "The hull is built from a list of measured and predicted phases of these elements, in the same method. Most of those were relaxed by a learned potential and then loosely by DFT, which in a few left the potential's cell as it was.", "In our tests the cohesive energies of 22 transition metals missed by 0.4 eV per atom on average, and a compound carries its elements' errors in proportion.", "The states at the Fermi level are averaged over about 0.1 eV.", "The formation energy is relative to hcp Y (ferromagnetic in r²SCAN, unlike the real metal; the moments lower that metal by about 40 meV per Y atom), ferromagnetic fcc Ni, fcc Al and diamond Ge.", "Our list of phases has no other structure of this formula, so none was compared."], "values": {"formation_energy_eV_per_atom": -0.688, "energy_above_hull_meV_per_atom": 0, "cohesive_energy_eV_per_atom": 4.58, "band_gap_eV": 0.0, "states_at_fermi_level_per_eV_per_atom": 0.33, "unenhanced_sommerfeld_coefficient_mJ_per_K2_per_mol_of_atoms": 0.77, "density_g_per_cm3": 4.93, "volume_Å3_per_atom": 18.31, "magnetic_order": "none", "dimensions_of_bonding": 3, "is_polar": false, "nearest_neighbours_Å": {"Ni–Al": 2.44, "Al–Ge": 2.75, "Y–Ge": 2.95}, "neighbours": {"Y": "5 Ge (1 at 2.95 and 4 at 2.96 Å) and 4 Al at 3.10 Å", "Ni": "8 Al at 2.44 Å [cube]", "Al": "2 Ni at 2.44 Å, 5 Al (1 at 2.59 and 4 at 2.92 Å), 2 Ge at 2.75 Å and 2 Y at 3.10 Å", "Ge": "4 Al at 2.75 Å and 5 Y (1 at 2.95 and 4 at 2.96 Å)"}, "shortest_distances_of_other_pairs_Å": {"Y–Ni": 3.61, "Y–Y": 3.82}, "lowest_mixture_of_other_formulas": [{"formula": "YAlGe", "space_group": "Cmcm", "share_of_atoms": 0.6, "formation_energy_eV_per_atom": -0.724, "structure_is_from": "the Materials Project"}, {"formula": "Ni2Al3", "space_group": "P-3m1", "share_of_atoms": 0.167, "formation_energy_eV_per_atom": -0.64, "structure_is_from": "the Materials Project"}, {"formula": "YNi3Al9", "space_group": "R32", "share_of_atoms": 0.144, "formation_energy_eV_per_atom": -0.553, "structure_is_by_analogy": true}, {"formula": "YNiAl4Ge2", "space_group": "R-3m", "share_of_atoms": 0.089, "formation_energy_eV_per_atom": -0.558, "structure_is_from": "OQMD"}], "energy_above_that_mixture_meV_per_atom": -17}, "structure": {"cell": {"a": 4.128, "c": 19.343}, "sites": [["Y", "4e", 0, 0, 0.1864], ["Ni", "2a", 0, 0, 0], ["Al", "8g", 0, 0.5, 0.0669], ["Ge", "4e", 0, 0, 0.3387]], "relaxed_in": "r²SCAN", "before_relaxation": {"source": "a guess, made by putting other elements into another crystal's structure, and relaxing or resizing it with learned potentials", "space_group": "I4/mmm", "cell": {"a": 4.143, "c": 19.421}, "sites": [["Y", "4e", 0, 0, 0.1853], ["Ni", "2a", 0, 0, 0], ["Al", "8g", 0, 0.5, 0.0666], ["Ge", "4e", 0, 0, 0.3393]]}}, "notes_on_the_results": {"notes": ["The relaxed crystal is itself among the listed phases, one built by analogy with a form of Tb₂NiAl₄Ge₂.", "No lower state came from starting with parallel or opposed spins."]}, "run_times": {"relaxation_and_ground_state": ["The learned potential PET-OMat, first guess at the structure, which DFT may not use (9 atoms): 8 s on 4 vCPUs (Intel Xeon).", "r²SCAN single point, 10 runs: from 7 s (9 atoms, 243 k-points, light settings) to 27 s (18 atoms, 100 k-points, spin-polarised, light settings) on 4 vCPUs (AMD EPYC), summing to 2.2 min.", "r²SCAN single point, 2 runs (18 atoms, 100 k-points, spin-polarised, light settings): 10 s each on 16 vCPUs (AMD EPYC).", "r²SCAN relaxation (9 atoms, 243 k-points, 5 steps): 15 s on 4 vCPUs (AMD EPYC).", "r²SCAN relaxation (9 atoms, 576 k-points, 4 steps): 10 s on 16 vCPUs (AMD EPYC).", "r²SCAN single point with band energies (9 atoms, 256 k-points, bands at 157 k-points): 8 s on 16 vCPUs (AMD EPYC).", "Together these used 20 vCPU-minutes."]}}